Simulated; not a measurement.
{"formula": "La2Cu3AuAs4", "space_group": "P-4m2", "property": "plasma frequency and Fermi velocity", "method": {"name": "r²SCAN", "program": "The DFT code and BoltzTraP2 26.3.1", "known_error": "In our tests on 28 metals, its plasma frequencies missed the measured ones by 13% in the median and were mostly too high, most of all in the magnets Fe and FeSn, at 1.7 and 2.6 times the measured."}, "notes": ["BoltzTraP2 interpolated the bands from 1680 irreducible k-points. The sums over the Fermi surface are at 300 K, without spin–orbit coupling. The plasma frequency is Drude's, unscreened. All electrons are taken to have one mean free path λ, which isn't calculated. Correlations that make electrons heavier are left out."], "values": {"plasma_frequency_eV": 3.83, "rms_fermi_velocity_1e5_m_per_s": 8.16, "resistivity_times_mean_free_path_1e-16_ohm_m2": 29.9, "lowest_plasma_frequency_eV": 1.05, "highest_plasma_frequency_eV": 4.64, "resistivity_times_mean_free_path_along_best_axis_1e-16_ohm_m2": 20.9, "resistivity_times_mean_free_path_along_worst_axis_1e-16_ohm_m2": 213}, "structure": {"cell": {"a": 4.435, "c": 9.792}, "sites": [["La", "2g", 0, 0.5, 0.2577], ["Cu", "1a", 0, 0, 0], ["Cu", "2g", 0, 0.5, 0.6126], ["Au", "1b", 0.5, 0.5, 0], ["As", "1c", 0.5, 0.5, 0.5], ["As", "1d", 0, 0, 0.5], ["As", "2g", 0, 0.5, 0.8555]], "relaxed_in": "r²SCAN", "starting_structure": "a calculated one from the Alexandria database"}, "ground_state": {"method": "r²SCAN", "program": "dft", "energy_above_hull_meV_per_atom": 79, "magnetic_order": "none"}, "notes_on_the_results": {"notes": ["The plasma frequency is 4.64 eV in the ab plane and 1.05 along c, with a root mean square of 3.83. On their own k-mesh, these sums have 0.16 states per eV and atom at the Fermi level.", "The resistivity times λ is 20.9 × 10⁻¹⁶ Ω m² in the ab plane and 213 along c, with a harmonic mean of 29.9."]}, "run_times": {"this_property": ["r²SCAN single point with band energies (10 atoms, 256 k-points, bands at 50 k-points): 33 s on 4 vCPUs (AMD EPYC).", "r²SCAN single point with band energies, 9 runs (10 atoms, 256 k-points): from 15 s (bands at 126 k-points) to 48 s (bands at 840 k-points) on 16 vCPUs (AMD EPYC), summing to 4.8 min.", "BoltzTraP2, band interpolation and Boltzmann transport, 5 runs (10 atoms): from 4 s (5 bands, 50 irreducible k-points) to 31 s (7 bands, 1,680 irreducible k-points) on 4 vCPUs (AMD EPYC), summing to 53 s.", "Together these used 83 vCPU-minutes."]}}